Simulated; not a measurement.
{"reaction": "[Au(H₂O)₂]⁺ + S₂O₃²⁻ ⇌ [Au(S₂O₃)(H₂O)]⁻ + H₂O", "what": "Binding of S₂O₃²⁻, to give Au(I) with 1 × thiosulfate, at a net charge of −1", "ligand": {"name": "thiosulfate", "as_a_neutral_molecule": "H₂S₂O₃", "SMILES_without_its_movable_protons,_and_with_its_donors_numbered": "[S-:1]S([O-:2])(=[O:3])=[O:4]"}, "about": "An equilibrium in water at 25 °C and infinite dilution, of the sort that decides what wet etches, cleans and polishes dissolve and keep in solution. A complex here has one central atom, and is given in its lowest form found, with whatever number of bound waters that has. Ions and ligands are crossed to fill series, so many of these species would really precipitate, polymerise or react further, or form too slowly to be seen, and none of that is considered.", "series": ["Binding of S₂O₃²⁻, to give M(I) with 1 × thiosulfate, at a net charge of −1", "Binding of L, with a charge of −2, to give Au(I) with 1 × L, at a net charge of −1", "Binding of S₂O₃²⁻, to give Au(I) with n × thiosulfate, at a net charge of +1 − 2n"], "method": {"solvent": "There are two models of the water, both inside a continuum. The fuller one gives each solute 12 explicit outer waters, beyond any that are bound to its centre. The other has no outer waters. The continuum has no hydrogen bonds, and hydrates small or highly charged ions too weakly, so without outer waters a reaction that neutralises charge is often too favourable by many powers of ten.", "structures": "The learned potential OrbMol-v2, with a cheap continuum and corrections from DFT, searched the number of bound waters, the donors, the protons' places, the shape and the conformation. The lowest forms were then relaxed in B3LYP-D4 by PySCF, in C-PCM water with SMD's radii, with def2-SVP on H to F, def2-TZVP on heavier atoms (less the main groups' f functions), and diffuse functions on N, chalcogens and halogens. They were ranked by their free energy in ωB97M-V, the main method, less 8 kJ/mol for each bound water, which is our estimate of its gain from outer waters. The lowest was given outer waters, as were any close second and any likely form with one or two more bound waters, which may last only among outer ones. The lowest of those was then taken, by that method and the potential's vibrations, or by DFT's own where those were in doubt. It's used in every method. The model with no outer waters uses the form from which that cluster was begun, which needn't be its own lowest. Except under its clusters, a species is described below as it is with no outer waters.", "outer_waters": "The learned potential searched about 250 arrangements of the outer waters on that form, and B3LYP-D4 relaxed the whole of the likeliest cluster in which the solute keeps its protons and ligands. Its vibrations are from one-sided differences of DFT's forces, less the potential's estimate of their anharmonic error. A solute X has the chemical potential of X(H₂O)₁₂, less that of (H₂O)₁₂ at a twelfth of the liquid's concentration. One minimum so stands for the liquid's many arrangements. Bound waters may come off as it relaxes, which leaves more than 12 outer ones, and those further ones are subtracted at water's own chemical potential. The solute's conformation isn't searched again among the waters, so it may keep an inner hydrogen bond that they would really open. A free ligand, or an ion with only water's ligands, usually has the mean of two or three independent searches. Any CCSD(T) value with outer waters is ωB97M-V's, plus what CCSD(T) changes in the reaction without them, in which each proton is for this counted as H₃O⁺ less H₂O. There is none if a species has another form among the waters.", "free_energies": "All methods share the terms for nuclear motion: a rigid rotor with B3LYP-D4's unscaled harmonic vibrations, from differences of its forces, with Grimme's free-rotor entropy for modes under about 100 cm⁻¹. Small imaginary wavenumbers, which waters' nearly free turns often give, count as real. The terms include the spin's multiplicity and the symmetry number, which for a complex and its clusters is that of its donors on the nearest ideal polyhedron, halved if it's chiral and its ligand isn't. A linear complex has the whole molecule's, if that is larger. Other forms, conformers and orbital degeneracy aren't counted. Solutes are at 1 mol/L, and water is the pure liquid.", "energies": "Final energies are single points by PySCF, in the def2-TZVPD basis with density fitting, in SMD's continuum of water at 25 °C, with SMD18's radii for Br and I and at least 2 Å for each metal. Elements past Kr have def2's scalar-relativistic core potentials, and there is no other relativity, no spin–orbit coupling and no counterpoise correction. The second continuum is C-PCM, with 1.2 times the van der Waals radii (1.32 Å for H, and at least 2.4 Å for metals) and no surface tensions. The values in a vacuum are on the same structures. There most ions with two or more negative charges don't bind their last electrons, which only the basis holds in. CCSD(T) is a composite estimate of its basis limit in a vacuum, with ωB97M-V's solvation energy added: Hartree–Fock in quadruple zeta, MP2's correlation extrapolated from triple and quadruple zeta (both by PySCF), and Psi4's DLPNO-CCSD(T) less its local MP2 in triple zeta, with its normal cut-offs, but for a tight one on pairs and looser ones on triples. The bases are jun-cc-pV(n+d)Z for H, B to F and Al to Cl, cc-pwCVnZ for the d block, and aug-cc-pwCVnZ less its highest diffuse shell for the heavier p block, with core potentials from Cu on. The d block's outer cores and the heavier p block's d shells are correlated, and other cores are frozen. On 14 small reactions of ours, the local approximation was 0.014 eV (0.6% of their mean size) from canonical CCSD(T) on average, and at most 0.04 eV (3%), and bound every complex a little too weakly.", "water": "With outer waters, a water molecule's chemical potential is the step from (H₂O)₁₂ to (H₂O)₁₃, by the means of about 16 searches of each. Without them, it's that of one molecule in the continuum, at 55.34 mol/L.", "properties": "Charges, spins and Wiberg's bond orders are of ωB97M-V's orbitals in SMD, in intrinsic atomic orbitals that are built on the free atoms' Hartree–Fock orbitals. The frontier levels are that calculation's too, where the lowest empty one is often a diffuse state, and the dipole is about the centre of mass.", "tests": "Of 464 species that were searched again with twice the starts, 13 came out over 14 kJ/mol lower with outer waters, which is 2.5 powers of ten in a constant, and 13 as much higher. The largest fall was 25 kJ/mol. Of 925 searches of outer waters on ions that had several, 1 ended over 25 kJ/mol above their middle one, or the lower of two. Such a stray is left out, but wouldn't be noticed in a complex with a ligand, which nearly always has only one. In 189 reactions with no outer waters, ωB97M-V/def2-QZVPPD was 2.9 kJ/mol from the main method on average (4.2% of their free energies' mean size). In 189 reactions with no outer waters, ωB97M-V by Psi4 was 0.9 kJ/mol from the main method on average (1.3% of their free energies' mean size).", "runs": "The runs below include those on rival forms, whose warnings needn't apply to the forms that are used."}, "results": [{"model": "with 12 outer waters", "equation": "[Au(H₂O)₂]⁺ + S₂O₃²⁻ ⇌ [Au(S₂O₃)(H₂O)]⁻ + H₂O", "known_error": "Against 553 binding constants that were measured, or follow from measured constants, ωB97M-V's values with 12 outer waters were 2.5 powers of ten off on average (50% of their mean size), with a mean error of +1.8. The other methods' average misses were: PBE0-D3(BJ) 3.3, r²SCAN-D4 2.9, CCSD(T) 2.5 (on 131). Between like-charged cases that differ only in the ion or the ligand, the 2741 changes were off by 67% of their measured mean size, and 92% of the 1754 of a power of ten or more had the right sign. Within one oxidation state, the 2708 changes were off by 67% of their measured mean size, and 92% of the 1736 of a power of ten or more had the right sign. The check of ωB97M-V, whose marks were 2 powers of ten, 50% and 85%, was missed. For the 270 with a ligand that we class, like this one, as binding by one donor, the mean error was +0.3, with a standard deviation of 1.9. For the 7 with this case's charges, the mean error was +0.3, with a standard deviation of 2.8. For the 2 with this ligand, the mean error was +0.8. Too few have this ion to give an error for those.", "scatter": "Independent searches of one solute's outer waters scatter by about 6 kJ/mol, which here is a standard deviation of about 1.3 in the value.", "log₁₀ K of binding": {"ωB97M-V": 18.3, "PBE0-D3(BJ)": 19.8, "r²SCAN-D4": 19.6, "CCSD(T)": 22.1}, "agreement": "The 4 methods agree in sign, and span 3.8, or 21% of ωB97M-V's value. They share the structures and the model of the water, whose errors aren't in that spread."}, {"model": "with no outer waters", "equation": "[Au(H₂O)₂]⁺ + S₂O₃²⁻ ⇌ [Au(S₂O₃)(H₂O)]⁻ + H₂O", "known_error": "Against 553 binding constants that were measured, or follow from measured constants, ωB97M-V's values with no outer waters were 9.3 powers of ten off on average (185% of their mean size), with a mean error of +9.3. The other methods' average misses were: PBE0-D3(BJ) 10.0, r²SCAN-D4 10.1, LC-ωPBE-D3(BJ) 10.4, CCSD(T) 9.1 (on 188). Between like-charged cases that differ only in the ion or the ligand, the 2741 changes were off by 121% of their measured mean size, and 93% of the 1754 of a power of ten or more had the right sign. Within one oxidation state, the 2708 changes were off by 120% of their measured mean size, and 93% of the 1736 of a power of ten or more had the right sign. The check of ωB97M-V, whose marks were 2 powers of ten, 50% and 85%, was missed. For the 270 with a ligand that we class, like this one, as binding by one donor, the mean error was +6.9, with a standard deviation of 5.1. For the 7 with this case's charges, the mean error was +9.1, with a standard deviation of 3.3. For the 2 with this ligand, the mean error was +6.5. Too few have this ion to give an error for those.", "log₁₀ K of binding": {"ωB97M-V": 25.1, "PBE0-D3(BJ)": 28.4, "r²SCAN-D4": 29.4, "LC-ωPBE-D3(BJ)": 26.1, "CCSD(T)": 28.8}, "agreement": "The 5 methods agree in sign, and span 4.3, or 17% of ωB97M-V's value. They share the structures and the model of the water, whose errors aren't in that spread.", "in_another_continuum": {"ωB97M-V in C-PCM": 26.9}}], "free_energy's_parts_kJ_per_mol": {"ωB97M-V energy in a vacuum": -941.5, "ωB97M-V SMD solvation": 790.2, "B3LYP-D4 nuclear motion, with spin and symmetry": 8.1, "total with no outer waters": -143.2, "ωB97M-V change to the model with outer waters": 38.5, "total with 12 outer waters": -104.7}, "species": [{"species": "[Au(H₂O)₂]⁺", "spin": "singlet", "coordination_number": 2, "shape": "linear", "bonds_to_the_centre": [{"donor": "H₂O", "B3LYP-D4_lengths_Å": [2.071, 2.071], "ωB97M-V_bond_orders": [0.32, 0.32]}], "ωB97M-V_charges_e": {"Au": 0.61, "H₂O, on average": 0.2}, "most_positive_proton": {"on": "O", "ωB97M-V_charge_e": 0.456, "B3LYP-D4_bond_length_Å": 0.975}, "ωB97M-V_levels_eV": {"highest filled": -10.307, "lowest empty": 0.31}, "ωB97M-V_dipole_D": 3.7, "ωB97M-V_SMD_solvation_energy_kJ_per_mol": -307.2, "CCSD_T1_diagnostic": 0.0131, "B3LYP-D4_zero_point_energy_kJ_per_mol": 132.3, "B3LYP-D4_symmetric_stretch_of_the_bonds_to_the_centre_cm⁻¹": 413, "symmetry_number": 2, "searched": {"relaxations by the learned potential": 264, "constitutions ranked by DFT": 5, "forms that DFT began to relax": 6}, "its_clusters_with_outer_waters": [{"hydrogen_bonds_given_to_the_outer_waters": 4, "hydrogen_bonds_taken_from_them": 1, "ωB97M-V_charge_on_them_e": 0.39, "B3LYP-D4_bonds_to_the_centre_Å": {"H₂O": [2.047, 2.049]}, "ωB97M-V_chemical_potential_less_that_with_no_outer_waters_kJ_per_mol": -19.6}, {"hydrogen_bonds_given_to_the_outer_waters": 4, "hydrogen_bonds_taken_from_them": 0, "ωB97M-V_charge_on_them_e": 0.42, "B3LYP-D4_bonds_to_the_centre_Å": {"H₂O": [2.046, 2.055]}, "ωB97M-V_chemical_potential_less_that_with_no_outer_waters_kJ_per_mol": -24.2}, {"hydrogen_bonds_given_to_the_outer_waters": 4, "hydrogen_bonds_taken_from_them": 0, "ωB97M-V_charge_on_them_e": 0.4, "B3LYP-D4_bonds_to_the_centre_Å": {"H₂O": [2.044, 2.048]}, "ωB97M-V_chemical_potential_less_that_with_no_outer_waters_kJ_per_mol": -22.8}]}, {"species": "S₂O₃²⁻", "spin": "singlet", "ωB97M-V_most_negative_donor's_charge_e": -1.11, "ωB97M-V_levels_eV": {"highest filled": -7.742, "lowest empty": 0.965}, "ωB97M-V_dipole_D": 1.03, "ωB97M-V_SMD_solvation_energy_kJ_per_mol": -891.0, "CCSD_T1_diagnostic": 0.0173, "B3LYP-D4_zero_point_energy_kJ_per_mol": 34.1, "symmetry_number": 3, "searched": {"relaxations by the learned potential": 176, "constitutions ranked by DFT": 1, "forms that DFT began to relax": 2}, "its_clusters_with_outer_waters": [{"hydrogen_bonds_given_to_the_outer_waters": 0, "hydrogen_bonds_taken_from_them": 8, "ωB97M-V_charge_on_them_e": -0.5, "ωB97M-V_chemical_potential_less_that_with_no_outer_waters_kJ_per_mol": -19.9}, {"hydrogen_bonds_given_to_the_outer_waters": 0, "hydrogen_bonds_taken_from_them": 8, "ωB97M-V_charge_on_them_e": -0.51, "ωB97M-V_chemical_potential_less_that_with_no_outer_waters_kJ_per_mol": -18.9}, {"hydrogen_bonds_given_to_the_outer_waters": 0, "hydrogen_bonds_taken_from_them": 8, "ωB97M-V_charge_on_them_e": -0.51, "ωB97M-V_chemical_potential_less_that_with_no_outer_waters_kJ_per_mol": -23.4}]}, {"species": "[Au(S₂O₃)(H₂O)]⁻", "spin": "singlet", "coordination_number": 2, "shape": "linear", "opposite_each_other": ["H₂O and S of S₂O₃"], "bonds_to_the_centre": [{"donor": "S of S₂O₃", "B3LYP-D4_lengths_Å": [2.272], "ωB97M-V_bond_orders": [0.64]}, {"donor": "H₂O", "B3LYP-D4_lengths_Å": [2.154], "ωB97M-V_bond_orders": [0.21]}], "ωB97M-V_charges_e": {"Au": 0.4, "S₂O₃": -1.55, "H₂O": 0.15}, "most_positive_proton": {"on": "O", "ωB97M-V_charge_e": 0.447, "B3LYP-D4_bond_length_Å": 0.973}, "ωB97M-V_levels_eV": {"highest filled": -8.523, "lowest empty": 0.565}, "ωB97M-V_dipole_D": 24.05, "ωB97M-V_SMD_solvation_energy_kJ_per_mol": -377.2, "CCSD_T1_diagnostic": 0.0175, "B3LYP-D4_zero_point_energy_kJ_per_mol": 103.4, "symmetry_number": 1, "searched": {"relaxations by the learned potential": 660, "constitutions ranked by DFT": 22, "forms that DFT began to relax": 8}, "B3LYP-D4_harmonic_wavenumbers_cm⁻¹": "51 66 71 119 121 242 287 362 382 402 502 512 529 600 680 992 1136 1138 1581 3723 3794", "B3LYP-D4_atoms_Å": "Au 0.000 0.000 0.000; S 1.736 1.324 -0.630; S 2.529 0.298 -2.310; O 1.482 0.225 -3.337; O 3.653 1.160 -2.703; O 2.963 -1.034 -1.870; O -1.651 -1.242 0.610; H -1.561 -1.568 1.523; H -2.505 -0.777 0.581", "its_clusters_with_outer_waters": [{"hydrogen_bonds_given_to_the_outer_waters": 2, "hydrogen_bonds_taken_from_them": 8, "ωB97M-V_charge_on_them_e": -0.19, "B3LYP-D4_bonds_to_the_centre_Å": {"S of S₂O₃": [2.28], "H₂O": [2.112]}, "ωB97M-V_chemical_potential_less_that_with_no_outer_waters_kJ_per_mol": -13.5}], "the_first_cluster's_B3LYP-D4_atoms_Å": "Au 0.000 0.000 0.000; S 2.032 0.999 -0.267; S 3.305 -0.623 -0.664; O 2.591 -1.613 -1.499; O 4.447 -0.032 -1.367; O 3.693 -1.219 0.627; O -1.925 -0.864 0.102; H -2.042 -1.475 0.900; H -2.647 -0.174 0.135; O 1.468 1.595 -3.547; H 2.371 1.318 -3.839; H 1.547 1.604 -2.574; O 0.696 -3.642 -0.885; H -0.092 -3.286 -1.358; H 1.382 -2.958 -1.020; O 3.982 0.571 -4.154; H 3.672 -0.276 -4.555; H 4.215 0.341 -3.233; O 1.896 -1.642 2.740; H 2.514 -1.495 1.992; H 1.317 -0.864 2.725; O 0.260 -3.688 1.827; H 0.865 -2.989 2.171; H 0.410 -3.686 0.849; O 2.885 -1.781 -5.196; H 3.291 -2.444 -4.591; H 2.021 -1.590 -4.771; O -3.808 1.015 0.111; H -3.624 1.710 0.763; H -4.688 0.682 0.349; O -2.150 -2.549 2.083; H -1.259 -3.003 2.041; H -2.178 -2.119 2.952; O 0.681 -1.096 -3.518; H 1.307 -1.299 -2.792; H 0.771 -0.120 -3.610; O -1.428 -2.425 -2.256; H -1.736 -1.869 -1.512; H -0.794 -1.856 -2.750; O 4.872 0.401 2.636; H 4.482 -0.149 1.927; H 4.238 0.328 3.366; O 3.940 -3.414 -3.185; H 3.520 -4.283 -3.095; H 3.503 -2.853 -2.509"}], "run_times": ["a search by a learned potential (OrbMol-v2, with a cheap continuum), with single points by B3LYP-D4 in C-PCM water in PySCF, 3 runs (3 to 7 atoms): 18 to 46 s each on 8 vCPUs (AMD EPYC, Intel Xeon).", "relaxation of the likeliest forms by B3LYP-D4 in C-PCM water, in PySCF, 4 runs (3 to 10 atoms): 17 to 96 s each on 4 vCPUs (AMD EPYC, Intel Xeon).", "a search by a learned potential (OrbMol-v2, with a cheap continuum), with single points and forces by B3LYP-D4 in C-PCM water in PySCF (10 atoms): 76 s on 8 vCPUs (AMD EPYC).", "vibrations by B3LYP-D4 in C-PCM water, in PySCF, 4 runs (3 to 9 atoms): 5 to 208 s each on 4 vCPUs (AMD EPYC, Intel Xeon).", "def2-TZVPD single points in PySCF, in four functionals in SMD water, and in ωB97M-V also in C-PCM and a vacuum, 5 runs (3 to 9 atoms): 11 to 289 s each on 4 vCPUs (AMD EPYC, Intel Xeon).", "a search for forms with more bound waters by a learned potential (OrbMol-v2, with a cheap continuum), with single points by B3LYP-D4 in C-PCM water in PySCF, 2 runs (10 to 12 atoms): 23 to 29 s each on 8 vCPUs (AMD EPYC, Intel Xeon).", "a search of outer waters by a learned potential (OrbMol-v2, with a cheap continuum), 7 runs (41 to 45 atoms): 370 to 738 s each on 32 vCPUs (AMD EPYC, Intel Xeon).", "relaxation with outer waters by B3LYP-D4 in C-PCM water, in PySCF, 7 runs (41 to 45 atoms): 338 to 933 s each on 16 vCPUs (AMD EPYC, Intel Xeon).", "vibrations with outer waters by B3LYP-D4 in C-PCM water, in PySCF, 8 runs (41 to 45 atoms): 1,168 to 2,172 s each on 32 vCPUs (AMD EPYC, Intel Xeon).", "def2-TZVPD single points in PySCF, in three functionals in SMD water, 3 runs (43 atoms): 1,108 to 1,358 s each on 8 vCPUs (AMD EPYC, Intel Xeon).", "def2-TZVPD single points in PySCF, in three functionals in SMD water, 4 runs (41 to 45 atoms): 516 to 925 s each on 16 vCPUs (AMD EPYC).", "a search by a learned potential (OrbMol-v2, with a cheap continuum), with single points by B3LYP-D4 in C-PCM water in PySCF (12 atoms): 51 s on 16 vCPUs (AMD EPYC).", "relaxation of the likeliest forms by B3LYP-D4 in C-PCM water, in PySCF, 2 runs (9 to 12 atoms): 105 to 407 s each on 8 vCPUs (AMD EPYC).", "a search by a learned potential (OrbMol-v2, with a cheap continuum), with single points and forces by B3LYP-D4 in C-PCM water in PySCF, 2 runs (9 to 12 atoms): 81 to 119 s each on 16 vCPUs (AMD EPYC)."]}